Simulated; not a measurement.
{"formula": "CaCr2O4", "space_group": "Pmmn", "property": "shifts of the vibrations at Γ with pressure", "method": {"name": "harmonic modes at Γ, from force constants by displacements in r²SCAN+U, in cells with 2% less and more volume, with the shape and atoms relaxed, in the same magnetic order", "program": "The DFT code, with our own scripts for the modes and their slopes", "known_error": "We haven't tested a magnet's slopes against measurement, but in 14 insulators without moments, half of 62 measured slopes, all under 10 cm⁻¹ per GPa, were met within 0.4."}, "notes": ["A Grüneisen parameter is −d ln ν/d ln V, and a slope is that times the frequency over the bulk modulus, both at zero pressure and 0 K.", "In our tests, two codes' Grüneisen parameters differed by up to 0.15 for lines above 170 cm⁻¹, and mostly by up to 0.4 for those from 90 to 150, and none under 90 was compared. For a line near 90 cm⁻¹ that pressure softens fast, they were −5.9 and −4.4.", "Polar modes are taken at their transverse frequencies.", "The remaining notes are on the crystal's structure and ground state.", "A real form can lie above another if it is made at high pressure or temperature. DFT can also misrank two forms, as r²SCAN puts rutile above anatase, and hcp Co above bcc.", "In our tests on oxides, the gap in r²SCAN with a U missed measured ones by 0.5 eV on average, and was about as often too wide as too narrow.", "r²SCAN+U can choose the wrong magnetic order, or give one to a crystal that really has none."], "values": {"highest_mode_slope_cm-1_per_GPa": 4.9, "highest_mode_gruneisen_parameter": 1.02, "least_gruneisen_parameter_of_modes_from_50_cm-1": -0.02, "modes": [{"frequency_cm-1": 57, "symmetry": "Au", "allowed_in": "neither Raman nor infrared", "gruneisen_parameter": 2.6, "slope_cm-1_per_GPa": 1.0, "kinetic_energy_and_motion": "Cr 64%, O 36%"}, {"frequency_cm-1": 80, "symmetry": "B2u", "allowed_in": "infrared", "gruneisen_parameter": 2.2, "slope_cm-1_per_GPa": 1.2, "kinetic_energy_and_motion": "Cr 65%, O 34%"}, {"frequency_cm-1": 135, "symmetry": "B2g", "allowed_in": "Raman", "gruneisen_parameter": 2.3, "slope_cm-1_per_GPa": 2.2, "kinetic_energy_and_motion": "Ca 98%"}, {"frequency_cm-1": 148, "symmetry": "B3u", "allowed_in": "infrared", "gruneisen_parameter": 2.2, "slope_cm-1_per_GPa": 2.3, "kinetic_energy_and_motion": "Ca 76%, Cr 18%"}, {"frequency_cm-1": 162, "symmetry": "Ag", "allowed_in": "Raman", "gruneisen_parameter": 1.7, "slope_cm-1_per_GPa": 2.0, "kinetic_energy_and_motion": "Ca 93%"}, {"frequency_cm-1": 169, "symmetry": "B1u", "allowed_in": "infrared", "gruneisen_parameter": 1.3, "slope_cm-1_per_GPa": 1.6, "kinetic_energy_and_motion": "Cr 50%, Ca 28%, O 23%"}, {"frequency_cm-1": 187, "symmetry": "B1u", "allowed_in": "infrared", "gruneisen_parameter": 2.0, "slope_cm-1_per_GPa": 2.6, "kinetic_energy_and_motion": "Ca 75%, Cr 19%"}, {"frequency_cm-1": 189, "symmetry": "B3u", "allowed_in": "infrared", "gruneisen_parameter": 0.41, "slope_cm-1_per_GPa": 0.6, "kinetic_energy_and_motion": "Ca 58%, Cr 32%"}, {"frequency_cm-1": 206, "symmetry": "B3g", "allowed_in": "Raman", "gruneisen_parameter": 1.82, "slope_cm-1_per_GPa": 2.6, "kinetic_energy_and_motion": "Ca 44%, Cr 43%"}, {"frequency_cm-1": 209, "symmetry": "B1u", "allowed_in": "infrared", "gruneisen_parameter": 1.22, "slope_cm-1_per_GPa": 1.8, "kinetic_energy_and_motion": "Ca 55%, Cr 32%"}, {"frequency_cm-1": 213, "symmetry": "Ag", "allowed_in": "Raman", "gruneisen_parameter": 1.29, "slope_cm-1_per_GPa": 1.9, "kinetic_energy_and_motion": "Ca 89%"}, {"frequency_cm-1": 219, "symmetry": "B2g", "allowed_in": "Raman", "gruneisen_parameter": 1.45, "slope_cm-1_per_GPa": 2.2, "kinetic_energy_and_motion": "Ca 94%"}, {"frequency_cm-1": 220, "symmetry": "Au", "allowed_in": "neither Raman nor infrared", "gruneisen_parameter": -0.02, "slope_cm-1_per_GPa": 0.0, "kinetic_energy_and_motion": "Cr 73%, O 27%"}, {"frequency_cm-1": 236, "symmetry": "B2u", "allowed_in": "infrared", "gruneisen_parameter": 1.71, "slope_cm-1_per_GPa": 2.9, "kinetic_energy_and_motion": "Cr 48%, Ca 43%"}, {"frequency_cm-1": 236, "symmetry": "B3u", "allowed_in": "infrared", "gruneisen_parameter": 0.32, "slope_cm-1_per_GPa": 0.5, "kinetic_energy_and_motion": "Cr 69%, O 19%"}, {"frequency_cm-1": 251, "symmetry": "Au", "allowed_in": "neither Raman nor infrared", "gruneisen_parameter": 0.18, "slope_cm-1_per_GPa": 0.3, "kinetic_energy_and_motion": "Cr 78%, O 22%"}, {"frequency_cm-1": 263, "symmetry": "Ag", "allowed_in": "Raman", "gruneisen_parameter": 0.78, "slope_cm-1_per_GPa": 1.4, "kinetic_energy_and_motion": "Cr 77%, O 19%"}, {"frequency_cm-1": 268, "symmetry": "B2u", "allowed_in": "infrared", "gruneisen_parameter": 1.14, "slope_cm-1_per_GPa": 2.1, "kinetic_energy_and_motion": "Ca 53%, Cr 34%"}, {"frequency_cm-1": 274, "symmetry": "B3u", "allowed_in": "infrared", "gruneisen_parameter": 1.0, "slope_cm-1_per_GPa": 1.9, "kinetic_energy_and_motion": "Cr 55%, Ca 30%"}, {"frequency_cm-1": 274, "symmetry": "B1u", "allowed_in": "infrared", "gruneisen_parameter": 0.94, "slope_cm-1_per_GPa": 1.8, "kinetic_energy_and_motion": "Cr 73%, Ca 15%"}, {"frequency_cm-1": 294, "symmetry": "B3g", "allowed_in": "Raman", "gruneisen_parameter": 0.68, "slope_cm-1_per_GPa": 1.4, "kinetic_energy_and_motion": "Cr 76%"}, {"frequency_cm-1": 304, "symmetry": "Au", "allowed_in": "neither Raman nor infrared", "gruneisen_parameter": 0.73, "slope_cm-1_per_GPa": 1.6, "kinetic_energy_and_motion": "Cr 87%"}, {"frequency_cm-1": 305, "symmetry": "B3u", "allowed_in": "infrared", "gruneisen_parameter": 0.73, "slope_cm-1_per_GPa": 1.6, "kinetic_energy_and_motion": "Cr 83%"}, {"frequency_cm-1": 306, "symmetry": "Ag", "allowed_in": "Raman", "gruneisen_parameter": 0.85, "slope_cm-1_per_GPa": 1.8, "kinetic_energy_and_motion": "Cr 78%"}, {"frequency_cm-1": 307, "symmetry": "B3g", "allowed_in": "Raman", "gruneisen_parameter": 1.27, "slope_cm-1_per_GPa": 2.7, "kinetic_energy_and_motion": "Ca 54%, Cr 28%, O 17%"}, {"frequency_cm-1": 322, "symmetry": "B1g", "allowed_in": "Raman", "gruneisen_parameter": 0.18, "slope_cm-1_per_GPa": 0.4, "kinetic_energy_and_motion": "Cr 72%, O 28%"}, {"frequency_cm-1": 325, "symmetry": "B2u", "allowed_in": "infrared", "gruneisen_parameter": 2.35, "slope_cm-1_per_GPa": 5.4, "kinetic_energy_and_motion": "Ca 72%, O 19%"}, {"frequency_cm-1": 328, "symmetry": "B2g", "allowed_in": "Raman", "gruneisen_parameter": 0.43, "slope_cm-1_per_GPa": 1.0, "kinetic_energy_and_motion": "Cr 69%, O 26%"}, {"frequency_cm-1": 340, "symmetry": "B3g", "allowed_in": "Raman", "gruneisen_parameter": 1.2, "slope_cm-1_per_GPa": 2.9, "kinetic_energy_and_motion": "Ca 75%"}, {"frequency_cm-1": 361, "symmetry": "B2u", "allowed_in": "infrared", "gruneisen_parameter": 0.45, "slope_cm-1_per_GPa": 1.1, "kinetic_energy_and_motion": "Cr 69%, O 31%"}, {"frequency_cm-1": 367, "symmetry": "B1u", "allowed_in": "infrared", "gruneisen_parameter": 0.55, "slope_cm-1_per_GPa": 1.4, "kinetic_energy_and_motion": "Cr 68%, O 29%"}, {"frequency_cm-1": 408, "symmetry": "B1u", "allowed_in": "infrared", "gruneisen_parameter": 0.98, "slope_cm-1_per_GPa": 2.8, "kinetic_energy_and_motion": "Cr 72%, O 27%"}, {"frequency_cm-1": 411, "symmetry": "B2u", "allowed_in": "infrared", "gruneisen_parameter": 1.11, "slope_cm-1_per_GPa": 3.2, "kinetic_energy_and_motion": "Cr 63%, O 30%"}, {"frequency_cm-1": 416, "symmetry": "Au", "allowed_in": "neither Raman nor infrared", "gruneisen_parameter": 1.58, "slope_cm-1_per_GPa": 4.7, "kinetic_energy_and_motion": "O 72%, Cr 28%; stretches Cr–O"}, {"frequency_cm-1": 422, "symmetry": "B3u", "allowed_in": "infrared", "gruneisen_parameter": 1.49, "slope_cm-1_per_GPa": 4.4, "kinetic_energy_and_motion": "O 77%, Cr 22%; stretches Cr–O"}, {"frequency_cm-1": 425, "symmetry": "B3g", "allowed_in": "Raman", "gruneisen_parameter": 1.1, "slope_cm-1_per_GPa": 3.3, "kinetic_energy_and_motion": "O 96%; stretches Cr–O"}, {"frequency_cm-1": 432, "symmetry": "B3g", "allowed_in": "Raman", "gruneisen_parameter": 0.73, "slope_cm-1_per_GPa": 2.2, "kinetic_energy_and_motion": "O 81%, Cr 18%; stretches Cr–O"}, {"frequency_cm-1": 435, "symmetry": "B1g", "allowed_in": "Raman", "gruneisen_parameter": 1.56, "slope_cm-1_per_GPa": 4.8, "kinetic_energy_and_motion": "O 98%; stretches Cr–O"}, {"frequency_cm-1": 436, "symmetry": "Ag", "allowed_in": "Raman", "gruneisen_parameter": 0.9, "slope_cm-1_per_GPa": 2.8, "kinetic_energy_and_motion": "O 86%; stretches Cr–O"}, {"frequency_cm-1": 441, "symmetry": "Au", "allowed_in": "neither Raman nor infrared", "gruneisen_parameter": 1.5, "slope_cm-1_per_GPa": 4.7, "kinetic_energy_and_motion": "O 95%; stretches Cr–O"}, {"frequency_cm-1": 442, "symmetry": "Ag", "allowed_in": "Raman", "gruneisen_parameter": 1.01, "slope_cm-1_per_GPa": 3.2, "kinetic_energy_and_motion": "O 95%; stretches Cr–O"}, {"frequency_cm-1": 442, "symmetry": "B2g", "allowed_in": "Raman", "gruneisen_parameter": 1.4, "slope_cm-1_per_GPa": 4.4, "kinetic_energy_and_motion": "O 99%; stretches Cr–O"}, {"frequency_cm-1": 444, "symmetry": "B1g", "allowed_in": "Raman", "gruneisen_parameter": 0.83, "slope_cm-1_per_GPa": 2.6, "kinetic_energy_and_motion": "O 95%; stretches Cr–O"}, {"frequency_cm-1": 447, "symmetry": "B2g", "allowed_in": "Raman", "gruneisen_parameter": 0.9, "slope_cm-1_per_GPa": 2.9, "kinetic_energy_and_motion": "O 97%; stretches Cr–O"}, {"frequency_cm-1": 453, "symmetry": "B3u", "allowed_in": "infrared", "gruneisen_parameter": 1.74, "slope_cm-1_per_GPa": 5.6, "kinetic_energy_and_motion": "O 89%; stretches Cr–O"}, {"frequency_cm-1": 456, "symmetry": "B2u", "allowed_in": "infrared", "gruneisen_parameter": 1.01, "slope_cm-1_per_GPa": 3.2, "kinetic_energy_and_motion": "O 68%, Cr 31%; stretches Cr–O"}, {"frequency_cm-1": 457, "symmetry": "Au", "allowed_in": "neither Raman nor infrared", "gruneisen_parameter": 1.32, "slope_cm-1_per_GPa": 4.3, "kinetic_energy_and_motion": "O 81%, Cr 19%; stretches Cr–O"}, {"frequency_cm-1": 462, "symmetry": "B3u", "allowed_in": "infrared", "gruneisen_parameter": 1.12, "slope_cm-1_per_GPa": 3.7, "kinetic_energy_and_motion": "O 82%, Cr 17%; stretches Cr–O"}, {"frequency_cm-1": 462, "symmetry": "B3g", "allowed_in": "Raman", "gruneisen_parameter": 1.61, "slope_cm-1_per_GPa": 5.3, "kinetic_energy_and_motion": "O 97%; stretches Cr–O"}, {"frequency_cm-1": 463, "symmetry": "B3g", "allowed_in": "Raman", "gruneisen_parameter": 1.14, "slope_cm-1_per_GPa": 3.7, "kinetic_energy_and_motion": "O 97%; stretches Cr–O"}, {"frequency_cm-1": 464, "symmetry": "B1u", "allowed_in": "infrared", "gruneisen_parameter": 1.05, "slope_cm-1_per_GPa": 3.4, "kinetic_energy_and_motion": "O 69%, Cr 30%; stretches Cr–O"}, {"frequency_cm-1": 466, "symmetry": "B1g", "allowed_in": "Raman", "gruneisen_parameter": 1.24, "slope_cm-1_per_GPa": 4.1, "kinetic_energy_and_motion": "O 87%; stretches Cr–O"}, {"frequency_cm-1": 467, "symmetry": "Ag", "allowed_in": "Raman", "gruneisen_parameter": 1.67, "slope_cm-1_per_GPa": 5.5, "kinetic_energy_and_motion": "O 96%; stretches Cr–O"}, {"frequency_cm-1": 467, "symmetry": "Au", "allowed_in": "neither Raman nor infrared", "gruneisen_parameter": 1.06, "slope_cm-1_per_GPa": 3.5, "kinetic_energy_and_motion": "O 63%, Cr 37%; stretches Cr–O"}, {"frequency_cm-1": 471, "symmetry": "B3u", "allowed_in": "infrared", "gruneisen_parameter": 1.18, "slope_cm-1_per_GPa": 3.9, "kinetic_energy_and_motion": "O 64%, Cr 35%; stretches Cr–O"}, {"frequency_cm-1": 472, "symmetry": "B2g", "allowed_in": "Raman", "gruneisen_parameter": 1.27, "slope_cm-1_per_GPa": 4.2, "kinetic_energy_and_motion": "O 94%; stretches Cr–O"}, {"frequency_cm-1": 476, "symmetry": "Ag", "allowed_in": "Raman", "gruneisen_parameter": 1.13, "slope_cm-1_per_GPa": 3.8, "kinetic_energy_and_motion": "O 96%; stretches Cr–O"}, {"frequency_cm-1": 479, "symmetry": "B2u", "allowed_in": "infrared", "gruneisen_parameter": 0.61, "slope_cm-1_per_GPa": 2.1, "kinetic_energy_and_motion": "O 86%; stretches Cr–O"}, {"frequency_cm-1": 483, "symmetry": "B1g", "allowed_in": "Raman", "gruneisen_parameter": 1.28, "slope_cm-1_per_GPa": 4.4, "kinetic_energy_and_motion": "O 96%; stretches Cr–O"}, {"frequency_cm-1": 492, "symmetry": "B1u", "allowed_in": "infrared", "gruneisen_parameter": 0.56, "slope_cm-1_per_GPa": 1.9, "kinetic_energy_and_motion": "O 91%; stretches Cr–O"}, {"frequency_cm-1": 494, "symmetry": "B2u", "allowed_in": "infrared", "gruneisen_parameter": 0.92, "slope_cm-1_per_GPa": 3.2, "kinetic_energy_and_motion": "O 67%, Cr 33%; stretches Cr–O"}, {"frequency_cm-1": 498, "symmetry": "B2g", "allowed_in": "Raman", "gruneisen_parameter": 1.27, "slope_cm-1_per_GPa": 4.5, "kinetic_energy_and_motion": "O 88%; stretches Cr–O"}, {"frequency_cm-1": 503, "symmetry": "Au", "allowed_in": "neither Raman nor infrared", "gruneisen_parameter": 1.23, "slope_cm-1_per_GPa": 4.4, "kinetic_energy_and_motion": "O 91%; stretches Cr–O"}, {"frequency_cm-1": 510, "symmetry": "B3u", "allowed_in": "infrared", "gruneisen_parameter": 1.12, "slope_cm-1_per_GPa": 4.0, "kinetic_energy_and_motion": "O 92%; stretches Cr–O"}, {"frequency_cm-1": 511, "symmetry": "B1u", "allowed_in": "infrared", "gruneisen_parameter": 0.88, "slope_cm-1_per_GPa": 3.2, "kinetic_energy_and_motion": "O 78%, Cr 20%; stretches Cr–O"}, {"frequency_cm-1": 526, "symmetry": "B3g", "allowed_in": "Raman", "gruneisen_parameter": 1.14, "slope_cm-1_per_GPa": 4.2, "kinetic_energy_and_motion": "O 86%; stretches Cr–O"}, {"frequency_cm-1": 532, "symmetry": "B2u", "allowed_in": "infrared", "gruneisen_parameter": 1.26, "slope_cm-1_per_GPa": 4.7, "kinetic_energy_and_motion": "O 74%, Cr 23%; stretches Cr–O"}, {"frequency_cm-1": 539, "symmetry": "B1u", "allowed_in": "infrared", "gruneisen_parameter": 1.37, "slope_cm-1_per_GPa": 5.2, "kinetic_energy_and_motion": "O 74%, Cr 26%; stretches Cr–O"}, {"frequency_cm-1": 543, "symmetry": "B2u", "allowed_in": "infrared", "gruneisen_parameter": 1.53, "slope_cm-1_per_GPa": 5.9, "kinetic_energy_and_motion": "O 83%, Cr 16%; stretches Cr–O"}, {"frequency_cm-1": 545, "symmetry": "Ag", "allowed_in": "Raman", "gruneisen_parameter": 0.95, "slope_cm-1_per_GPa": 3.7, "kinetic_energy_and_motion": "O 89%; stretches Cr–O"}, {"frequency_cm-1": 567, "symmetry": "B1u", "allowed_in": "infrared", "gruneisen_parameter": 1.45, "slope_cm-1_per_GPa": 5.8, "kinetic_energy_and_motion": "O 92%; stretches Cr–O"}, {"frequency_cm-1": 575, "symmetry": "B2u", "allowed_in": "infrared", "gruneisen_parameter": 0.76, "slope_cm-1_per_GPa": 3.1, "kinetic_energy_and_motion": "O 72%, Cr 28%; stretches Cr–O"}, {"frequency_cm-1": 577, "symmetry": "B1g", "allowed_in": "Raman", "gruneisen_parameter": 0.73, "slope_cm-1_per_GPa": 3.0, "kinetic_energy_and_motion": "O 95%; stretches Cr–O"}, {"frequency_cm-1": 582, "symmetry": "B2g", "allowed_in": "Raman", "gruneisen_parameter": 0.72, "slope_cm-1_per_GPa": 3.0, "kinetic_energy_and_motion": "O 94%; stretches Cr–O"}, {"frequency_cm-1": 601, "symmetry": "B1u", "allowed_in": "infrared", "gruneisen_parameter": 0.91, "slope_cm-1_per_GPa": 3.9, "kinetic_energy_and_motion": "O 85%; stretches Cr–O"}, {"frequency_cm-1": 604, "symmetry": "B3g", "allowed_in": "Raman", "gruneisen_parameter": 1.06, "slope_cm-1_per_GPa": 4.5, "kinetic_energy_and_motion": "O 98%; stretches Cr–O"}, {"frequency_cm-1": 605, "symmetry": "Ag", "allowed_in": "Raman", "gruneisen_parameter": 1.2, "slope_cm-1_per_GPa": 5.1, "kinetic_energy_and_motion": "O 97%; stretches Cr–O"}, {"frequency_cm-1": 606, "symmetry": "B2u", "allowed_in": "infrared", "gruneisen_parameter": 1.2, "slope_cm-1_per_GPa": 5.1, "kinetic_energy_and_motion": "O 83%, Cr 16%; stretches Cr–O"}, {"frequency_cm-1": 620, "symmetry": "Ag", "allowed_in": "Raman", "gruneisen_parameter": 1.06, "slope_cm-1_per_GPa": 4.7, "kinetic_energy_and_motion": "O 99%; stretches Cr–O"}, {"frequency_cm-1": 631, "symmetry": "B3g", "allowed_in": "Raman", "gruneisen_parameter": 1.25, "slope_cm-1_per_GPa": 5.6, "kinetic_energy_and_motion": "O 87%"}, {"frequency_cm-1": 678, "symmetry": "B1u", "allowed_in": "infrared", "gruneisen_parameter": 1.02, "slope_cm-1_per_GPa": 4.9, "kinetic_energy_and_motion": "O 72%, Cr 28%; stretches Cr–O"}], "bulk_modulus_GPa": 142, "percent_change_of_axes_for_1_percent_of_volume": {"a": 0.32, "b": 0.38, "c": 0.3}}, "measured": ["Measured on CaCr2O4 (Pnma): bulk modulus 183 GPa (295 K, synchrotron X-ray diffraction to 16.2 GPa)."], "structure": {"origin_choice": 2, "cell": {"a": 5.852, "b": 11.034, "c": 5.075}, "sites": [["Ca", "2a", 0.25, 0.25, 0.1488], ["Ca", "2b", 0.25, 0.75, 0.4619], ["Cr", "4c", 0, 0, 0], ["Cr", "4e", 0.25, 0.0088, 0.5101], ["O", "4e", 0.25, 0.0985, 0.8439], ["O", "4e", 0.25, 0.5881, 0.18], ["O", "8g", 0.0031, 0.6006, 0.6647]], "relaxed_in": "r²SCAN+U (U = 1 eV on Cr)", "starting_structure": "a measured one from the Crystallography Open Database"}, "ground_state": {"method": "r²SCAN+U", "program": "dft", "energy_above_hull_meV_per_atom": 11, "magnetic_order": "antiferromagnetic"}, "notes_on_the_results": {"notes": ["A separate calculation of its harmonic spectrum, by frozen waves, found no imaginary mode at its own wavevectors.", "The remaining notes are on the crystal's structure and ground state.", "The crystal lies 11 meV per atom above another structure of this formula, a measured one (COD 2002210) in space group Pnma."]}, "run_times": {"this_property": ["r²SCAN+U relaxation in a fixed cell, 6 runs (56 atoms, 60 k-points, spin-polarised): from 58 s (2 steps) to 2.0 min (4 steps) on 16 vCPUs (AMD EPYC), summing to 8.8 min.", "r²SCAN+U finite-difference Γ-point phonons with their ground state, 3 runs (56 atoms, 16 k-points, spin-polarised): 6.8 to 18 min each on 16 vCPUs, summing to 37 min.", "Together these used 12 vCPU-hours."]}}